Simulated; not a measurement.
{"formula": "ReTcS4", "space_group": "P-1", "property": "orbital make-up of the electronic states", "method": {"name": "r²SCAN+rVV10, with Löwdin's projections of the states", "program": "our DFT code", "known_error": "In our tests on 61 crystals, our DFT code and VASP agreed within 0.05 eV on a centre and 1 point on a share nine times in ten, but another choice of orbitals often changes a share by 10 to 60% of itself, and typically moves a centre by 0.1 eV, or by 0.3 for an early metal's d and 0.7 for a metal's p."}, "notes": ["Our DFT code projects the states on free atoms' orbitals, made orthogonal by Löwdin's method, and our own script averages over energy, so counts and shares are approximate.", "A shell's centre is the mean energy of the middle 80% of its filled states, over all its element's atoms, and its marks are the means around their 10% and 90% points. Its count includes its share of the bonds, so a formally empty shell has one too.", "Energies are from the valence-band top, and states are counted down to −12 eV, or −17 for S 3p. A shell may have gaps between its marks, so its centre is a mean and needn't be a level. Weight in a distant band can pull a mark far out, and the centre too.", "The shares of the highest filled and the lowest empty state are means over any states that are degenerate with them. Those within 0.3 eV can differ, since a flatter band nearby can outweigh that state.", "The rest of the states lies in shells that aren't named, such as most elements' outer s, or in no orbital, as between the atoms. Most metals' empty p shells aren't projected on, so their neighbours' counts and shares take in part of that weight.", "These states are calculated without spin–orbit coupling, which would split Re 5d."], "caution": "The crystal's structure or ground state is in some doubt; see the notes after the results.", "values": {"filled_shells": {"Re 5d": {"electrons_per_atom": 5.4, "centre_eV": -3.42, "lower_mark_eV": -6.1, "upper_mark_eV": -0.8}, "Tc 4d": {"electrons_per_atom": 5.7, "centre_eV": -2.96, "lower_mark_eV": -5.8, "upper_mark_eV": -0.6}, "S 3p": {"electrons_per_atom": 4.3, "centre_eV": -3.56, "lower_mark_eV": -6.1, "upper_mark_eV": -1.0}}, "shares_within_0.3_eV_of_the_valence_band_top_percent": {"S 3p": 59, "Tc 4d": 24, "Re 5d": 14, "the rest": 4}, "shares_within_0.3_eV_of_the_conduction_band_bottom_percent": {"Tc 4d": 52, "S 3p": 30, "Re 5d": 14, "the rest": 4}, "shares_of_the_highest_filled_state_percent": {"S 3p": 62, "Tc 4d": 23, "Re 5d": 12, "the rest": 3}, "shares_of_the_lowest_empty_state_percent": {"Tc 4d": 48, "S 3p": 41, "Re 5d": 6, "the rest": 4}}, "structure": {"cell": {"a": 6.366, "b": 6.46, "c": 6.428, "alpha": 91.49, "beta": 105.01, "gamma": 118.9}, "sites": [["Re", "2i", 0.0113, 0.2132, 0.0016], ["Tc", "2i", 0.4405, 0.1892, 0.0065], ["S", "2i", 0.2263, 0.8448, 0.7469], ["S", "2i", 0.2475, 0.1166, 0.2827], ["S", "2i", 0.2537, 0.6338, 0.1962], ["S", "2i", 0.2714, 0.3897, 0.7794]], "relaxed_in": "r²SCAN+rVV10", "starting_structure": "a calculated one from the Open Quantum Materials Database"}, "ground_state": {"method": "r²SCAN+rVV10", "program": "our DFT code", "energy_above_hull_meV_per_atom": 0, "magnetic_order": "none"}, "notes_on_the_results": {"notes": ["The remaining notes are on the crystal's structure and ground state.", "At its size, the gap in r²SCAN+rVV10 is typically 20 to 40% too narrow, by our tests, and can be under half the real one."]}, "run_times": {"this_property": ["Our DFT code, r²SCAN+rVV10 single point with density of states (12 atoms, 100 k-points, 990-point k-mesh for the density of states): 30 s on 16 vCPUs (AMD EPYC)."]}}